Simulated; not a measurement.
{"formula": "Nb", "space_group": "Im-3m", "property": "the elastic constants, and the bulk, shear and Young's moduli", "method": {"name": "small strains, starting from the crystal as relaxed in r²SCAN+rVV10", "program": "our DFT code", "run_in": "r²SCAN+rVV10", "as_run": ["Our DFT code strained the relaxed crystal, in r²SCAN+rVV10."], "in_general": "The cell is strained slightly along each independent direction, its atoms are relaxed, and the elastic constants are read from the stresses, in the ground state's own method and magnetic order. The moduli are Hill's means for a dense polycrystal at 0 K. They say how a perfect crystal gives at first, and nothing of when it yields or breaks. Our DFT code, VASP or ABINIT gives the forces and stresses, and our own scripts fit the constants to them. Outside our DFT code they also relax the atoms, and they correct VASP's stress for its cutoff."}, "notes": ["Our DFT code strained the relaxed crystal, in r²SCAN+rVV10."], "caution": "Some of these results are doubtful; see the notes after them.", "values": {"bulk_modulus_in_GPa": 180, "shear_modulus_in_GPa": 26, "Young's_modulus_in_GPa": 74}, "structure": {"cell": {"a": 3.293}, "sites": [["Nb", "2a", 0, 0, 0]], "relaxed_in": "r²SCAN+rVV10", "starting_structure": "a measured one from the Crystallography Open Database"}, "notes_on_the_results": {"notes": ["Elastic constants in GPa (atoms relaxed under strains of about 2%): C₁₁ = 259, C₁₂ = 140, C₄₄ = 13.7.", "A polycrystal, by Hill's mean: bulk modulus 180 GPa, shear modulus 25.8 GPa, Young's modulus 74.0 GPa, Poisson's ratio 0.43. The crystal is so anisotropic that the mean is only a rough guide, since Reuss's and Voigt's bounds put the shear modulus between 19.8 and 31.9 GPa."]}, "run_times": {"this_calculation": ["Our DFT code, r²SCAN+rVV10 relaxation in a fixed cell for the elastic constants, 2 runs (1 atom, 29×29×29 k-mesh, 1 step): 5 to 7 s each on 16 vCPUs (AMD EPYC)."]}}